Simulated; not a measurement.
{"formula": "CaScPd2Al4", "space_group": "Amm2", "property": "Bader charges", "method": {"name": "r²SCAN, with Bader's analysis of the density", "program": "our DFT code", "known_error": "In our tests on over 100 crystals, our DFT code's and VASP's mean charges of an element differed by 0.01 e in the median, and by about 0.3 e at most, in perchlorates, where our DFT code's match a calculation with all the electrons."}, "notes": ["Sites are numbered by element in the order of the structure's list, and are given only where an element's atoms differ by 0.05 e or more.", "A Bader charge is not an oxidation state: in a salt it's usually smaller, and in an alloy it also counts how the atoms share the space.", "Our own script averages the atoms' charges, and gives any maximum of the density on a bond between two like atoms of a non-metal or metalloid to those atoms.", "Electrons between the atoms, as in an electride, count as an atom's unless the density has a maximum there."], "structure": {"cell": {"a": 7.008, "b": 4.234, "c": 9.879}, "sites": [["Ca", "2a", 0, 0, 0], ["Sc", "2b", 0.5, 0, 0.1377], ["Pd", "2a", 0, 0, 0.2806], ["Pd", "2b", 0.5, 0, 0.8588], ["Al", "4c", 0.2028, 0, 0.7128], ["Al", "4c", 0.3087, 0, 0.4218]], "relaxed_in": "r²SCAN", "starting_structure": "a calculated one from the Open Quantum Materials Database"}, "values": {"mean_charges_e": {"Ca": 1.33, "Sc": 1.55, "Pd": -3.11, "Al": 0.83}, "charges_of_unlike_sites_e": {"Pd1": -2.81, "Pd2": -3.4, "Al1": 0.73, "Al2": 0.93}, "mean_basin_volumes_Å3": {"Ca": 13.0, "Sc": 12.5, "Pd": 31.8, "Al": 14.4}}, "ground_state": {"method": "r²SCAN", "program": "our DFT code", "energy_above_hull_meV_per_atom": 31, "magnetic_order": "none"}, "run_times": {"this_property": ["Our DFT code, r²SCAN single point with Bader charges (8 atoms, 600 k-points): 36 s on 4 vCPUs (AMD EPYC)."]}}